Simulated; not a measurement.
{"series": "Core levels after a step on amorphous Ta₂O₅ with 4.7 OH per nm²: TiL₄ binds at O–H and loses L as HL", "what_changes": "the ligand L", "about": "These values are gathered from the members' own records, and the series may have further members that aren't given here. A pair of members is compared in the methods that have both. The methods disagree on it if two put it in opposite orders, each by more than any stated margin, and it's otherwise too close to tell if one is within that margin. Signs are counted likewise. A percentage is null where the mean size is within the margin. Agreement between methods doesn't show that they're right.", "quantities": [{"quantity": "Ti 2p3/2 binding energy from the clean face's vacuum level, in eV", "methods_and_checks": ["Plane-wave PAW DFT in VASP 6.6.1, as the difference of total energies with and without a core hole, corrected on a surface for the hole's periodic images. Each functional takes the same structure, which r²SCAN+rVV10 in our DFT code relaxed, mostly from a learned potential's proposal. Each element's binding energies are tied to one measured line, so the functionals' agreement on their size shows little, and it's their changes between members that test them. The runs have a frozen core, and on our test molecules r²SCAN's 2p shifts of Al, Si, P and S were on average 6 to 7% larger than all-electron PySCF's, by up to 0.6 eV, and some metals' were off by as large a share or more. A small shift whose initial- and final-state parts nearly cancel can be off by a larger one. A member with unlike atoms of an element gives the sort that its note names. Unless the quantity names an element, that atom can be of another element from one member to the next, as the one that binds comes first. Outside metals each face has its own zero, its vacuum level, so a change of binding energy between faces includes that of their potentials, and spectra wouldn't show it as it stands. Members can differ in their site and coverage, and their own records have the known errors."], "members": [{"member": "Cl", "note": "2p3/2 of Ti in Cl3Ti, bonded to 3 Cl, and to 3 O of the surface; its own record has a doubt; its sort is unchecked against measurements. Its energy was slow to settle, probably as electrons drifted into a level that the hole pulls down, so every functional's value may include some or all of that transfer.", "r²SCAN": 462.85, "HSE06": 463.08, "PBEsol": 462.39}, {"member": "NMe₂", "note": "2p3/2 of Ti in C6H18N3Ti, bonded to 3 N, and to 3 O of the surface; its sort is unchecked against measurements", "r²SCAN": 461.07, "HSE06": 461.13, "PBEsol": 460.73}, {"member": "OiPr", "note": "2p3/2 of Ti in C9H21O3Ti, bonded to 3 O, and to 3 O of the surface; its sort is unchecked against measurements", "r²SCAN": 462.38, "HSE06": 462.62, "PBEsol": 461.99}], "agreement": {"margin": 0.1, "all methods": {"on_each_member's_sign": {"agree": 3, "disagree": 0}, "on_each_pair's_order": {"agree": 3, "disagree": 0}}, "HSE06 against r²SCAN": {"on_each_member's_sign": {"agree": 3, "disagree": 0}, "on_each_pair's_order": {"agree": 3, "disagree": 0}, "mean_difference": 0.177, "mean_absolute_difference_as_percent_of_the_mean_size": 0.0, "mean_absolute_difference_in_changes_between_members_as_percent_of_their_mean_size": 10.1}, "PBEsol against r²SCAN": {"on_each_member's_sign": {"agree": 3, "disagree": 0}, "on_each_pair's_order": {"agree": 3, "disagree": 0}, "mean_difference": -0.397, "mean_absolute_difference_as_percent_of_the_mean_size": 0.1, "mean_absolute_difference_in_changes_between_members_as_percent_of_their_mean_size": 6.7}}}, {"quantity": "shift from the substrate's own line, of a surface atom that the species has changed, in eV", "methods_and_checks": ["Plane-wave PAW DFT in VASP 6.6.1, as the difference of total energies with and without a core hole, corrected on a surface for the hole's periodic images. Each functional takes the same structure, which r²SCAN+rVV10 in our DFT code relaxed, mostly from a learned potential's proposal. Each element's binding energies are tied to one measured line, so the functionals' agreement on their size shows little, and it's their changes between members that test them. The runs have a frozen core, and on our test molecules r²SCAN's 2p shifts of Al, Si, P and S were on average 6 to 7% larger than all-electron PySCF's, by up to 0.6 eV, and some metals' were off by as large a share or more. A small shift whose initial- and final-state parts nearly cancel can be off by a larger one. A member with unlike atoms of an element gives the sort that its note names. Unless the quantity names an element, that atom can be of another element from one member to the next, as the one that binds comes first. Outside metals each face has its own zero, its vacuum level, so a change of binding energy between faces includes that of their potentials, and spectra wouldn't show it as it stands. Members can differ in their site and coverage, and their own records have the known errors."], "members": [{"member": "Cl", "note": "1s of surface O bonded to 2 Ta, and to Ti of the species; its sort is unchecked against measurements", "r²SCAN": -0.08, "HSE06": -0.1, "PBEsol": -0.12}, {"member": "NMe₂", "note": "1s of surface O bonded to 2 Ta, and to Ti of the species; the mean of 1 at -0.19 and 1 at 0.14 in r²SCAN; its sort is unchecked against measurements", "r²SCAN": -0.02, "HSE06": -0.05, "PBEsol": -0.08}, {"member": "OiPr", "note": "1s of surface O bonded to 2 Ta, and to Ti of the species; the mean of 1 at -0.28 and 1 at 0.32 in r²SCAN; its sort is unchecked against measurements", "r²SCAN": 0.02, "HSE06": 0.0, "PBEsol": -0.03}], "agreement": {"margin": 0.1, "all methods": {"on_each_member's_sign": {"agree": 0, "disagree": 0, "too_close_to_tell": 3}, "on_each_pair's_order": {"agree": 0, "disagree": 0, "too_close_to_tell": 3}}, "HSE06 against r²SCAN": {"on_each_member's_sign": {"agree": 0, "disagree": 0, "too_close_to_tell": 3}, "on_each_pair's_order": {"agree": 0, "disagree": 0, "too_close_to_tell": 3}, "mean_difference": -0.0233, "mean_absolute_difference_as_percent_of_the_mean_size": null, "mean_absolute_difference_in_changes_between_members_as_percent_of_their_mean_size": null}, "PBEsol against r²SCAN": {"on_each_member's_sign": {"agree": 0, "disagree": 0, "too_close_to_tell": 3}, "on_each_pair's_order": {"agree": 0, "disagree": 0, "too_close_to_tell": 3}, "mean_difference": -0.05, "mean_absolute_difference_as_percent_of_the_mean_size": null, "mean_absolute_difference_in_changes_between_members_as_percent_of_their_mean_size": null}}}, {"quantity": "C 1s binding energy from the clean face's vacuum level, in eV", "methods_and_checks": ["Plane-wave PAW DFT in VASP 6.6.1, as the difference of total energies with and without a core hole, corrected on a surface for the hole's periodic images. Each functional takes the same structure, which r²SCAN+rVV10 in our DFT code relaxed, mostly from a learned potential's proposal. Each element's binding energies are tied to one measured line, so the functionals' agreement on their size shows little, and it's their changes between members that test them. The runs have a frozen core, and on our test molecules r²SCAN's 2p shifts of Al, Si, P and S were on average 6 to 7% larger than all-electron PySCF's, by up to 0.6 eV, and some metals' were off by as large a share or more. A small shift whose initial- and final-state parts nearly cancel can be off by a larger one. A member with unlike atoms of an element gives the sort that its note names. Unless the quantity names an element, that atom can be of another element from one member to the next, as the one that binds comes first. Outside metals each face has its own zero, its vacuum level, so a change of binding energy between faces includes that of their potentials, and spectra wouldn't show it as it stands. Members can differ in their site and coverage, and their own records have the known errors."], "members": [{"member": "NMe₂", "note": "1s of C in C6H18N3Ti, bonded to 3 H and N; its sort is unchecked against measurements", "r²SCAN": 290.03, "HSE06": 290.05, "PBEsol": 290.0}, {"member": "OiPr", "note": "1s of C in C9H21O3Ti, bonded to H, O and 2 C; its sort is unchecked against measurements", "r²SCAN": 291.0, "HSE06": 291.06, "PBEsol": 291.02}], "agreement": {"margin": 0.1, "all methods": {"on_each_member's_sign": {"agree": 2, "disagree": 0}, "on_each_pair's_order": {"agree": 1, "disagree": 0}}, "HSE06 against r²SCAN": {"on_each_member's_sign": {"agree": 2, "disagree": 0}, "on_each_pair's_order": {"agree": 1, "disagree": 0}, "mean_difference": 0.04, "mean_absolute_difference_as_percent_of_the_mean_size": 0.0, "mean_absolute_difference_in_changes_between_members_as_percent_of_their_mean_size": 4.1}, "PBEsol against r²SCAN": {"on_each_member's_sign": {"agree": 2, "disagree": 0}, "on_each_pair's_order": {"agree": 1, "disagree": 0}, "mean_difference": -0.005, "mean_absolute_difference_as_percent_of_the_mean_size": 0.0, "mean_absolute_difference_in_changes_between_members_as_percent_of_their_mean_size": 5.2}}}]}